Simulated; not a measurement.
{"formula": "CaAu2F12", "space_group": "C2", "property": "piezoelectric response", "method": {"name": "r²SCAN+rVV10, from the Berry phases and stresses of strained cells, the Born charges and the vibrations at Γ, at 0 K, with the response to a field in r²SCAN", "program": "dft", "known_error": "In our tests of r²SCAN on three crystals like wurtzite, d₃₃ was 2 to 20% from the measured one, and a soft crystal's coefficients, or those whose electrons' and atoms' parts largely cancel, can be much further off."}, "notes": ["The coefficients are the independent ones of one domain, in Voigt's notation, with x along a and y in the plane of a and b. e is for a held strain, and d for a free crystal. Both change sign in the inverted crystal.", "The values leave out spin–orbit coupling.", "The remaining notes are on the crystal's structure and ground state.", "In our tests on compounds of Rh, Ir, Pd, Pt or Au with oxygen or a halogen, the gap in r²SCAN+rVV10 was typically 30 to 50% narrower than HSE06's, which may itself be too wide."], "caution": "Some of these results are doubtful; see the notes after them.", "values": {"largest_longitudinal_e_C_per_m2": 0.12, "largest_longitudinal_d_pC_per_N": null, "largest_shear_d_pC_per_N": 27.4, "size_of_hydrostatic_d_pC_per_N": 1.1, "largest_longitudinal_g_mV_m_per_N": 322, "largest_thickness_coupling_k2_percent": 1.4, "largest_shear_thickness_coupling_k2_percent": 7.3, "largest_clamped_film_e31f_C_per_m2": 0.21, "largest_harvesting_figure_GPa": 1.3, "e_C_per_m2": {"e14": 0.05, "e16": 0.08, "e21": 0.1, "e22": -0.12, "e23": -0.02, "e25": -0.07, "e34": -0.01, "e36": 0.0}, "d_pC_per_N": null, "elastic_constants_GPa": {"C11": 26.7, "C12": 14.5, "C13": 16.0, "C22": 28.3, "C23": 13.7, "C33": 39.8, "C44": 7.9, "C55": 12.3, "C66": 6.5, "C15": 3.5, "C25": -4.5, "C35": -2.3, "C46": -3.1}}, "structure": {"cell": {"a": 5.104, "b": 8.717, "c": 9.591, "beta": 100.35}, "sites": [["Ca", "2a", 0, 0, 0], ["Au", "4c", 0.0849, 0.6629, 0.2642], ["F", "4c", 0.0921, 0.5033, 0.8614], ["F", "4c", 0.1221, 0.8126, 0.8616], ["F", "4c", 0.146, 0.1734, 0.8567], ["F", "4c", 0.1865, 0.6542, 0.6277], ["F", "4c", 0.2171, 0.0135, 0.6218], ["F", "4c", 0.2414, 0.32, 0.6213]], "relaxed_in": "r²SCAN+rVV10", "starting_structure": "a guess, made by putting other elements into another crystal's structure, and relaxing or resizing it with learned potentials"}, "ground_state": {"method": "r²SCAN+rVV10", "program": "dft", "energy_above_hull_meV_per_atom": 0, "magnetic_order": "none"}, "notes_on_the_results": {"notes": ["Strain coefficients, for a free crystal, as calculated but too unsure to count: d₁₄ = 14.1, d₁₆ = 18.2, d₂₁ = 14.6, d₂₂ = −12.8, d₂₃ = −2.8, d₂₅ = −15.3, d₃₄ = −1.7 and d₃₆ = −1.5 pC/N.", "The longitudinal e is largest in size along b, at −0.12 C/m². Of that, +0.07 comes from the electrons with the atoms held, and −0.19 from the atoms' shifts, to which the vibration at 180 cm⁻¹ (50% F and 47% Ca, by kinetic energy) gives −0.12.", "A plate's most nearly longitudinal thickness vibration has a coupling k² of up to 1.4%, with the plate's normal along b. Along it, the static permittivity with the cell held is 4.0, and the stiffness against stretching is 28 GPa. A shear thickness vibration's k² is up to 7.3%, with the normal along (x, y, z) = (−0.49, 0.77, 0.41). Its motion is along (x, y, z) = (0.88, 0.44, 0.19), with an e of 0.11 C/m² in size and a stiffness at zero field of 4.3 GPa. The static permittivity along that normal is 4.0.", "In a film that its substrate holds in the plane, the transverse coefficient e₃₁,f, which is the charge on its faces for a stretch in the plane, is up to 0.21 C/m² in size, with the film's normal along b. With that normal, e₃₁,f is +0.21 C/m² for a stretch along (x, y, z) = (0.89, 0.00, −0.46), against −0.01 for one across that. Of the +0.21, −0.06 comes from the electrons with the atoms held, and +0.27 from the atoms' shifts, to which the vibration at 557 cm⁻¹ (95% F, by kinetic energy) gives +0.27. The harvesting figure e₃₁,f²/ε is up to 1.3 GPa, with the normal along b, where the film's relative permittivity is 4.1.", "The strain coefficients d are too unsure to count one by one, since together they would change by more than a quarter with C₁₁, C₂₂, … C₆₆ each 1 GPa stiffer and the vibrations stiffer by their likely error. Most of that change comes from the elastic constants. So stiffened, the largest longitudinal d would be 9.5 pC/N. A plate's largest voltage coefficient g is less sensitive, and is 322 mV m/N in size, with the field along b. The largest shear coefficient is less sensitive, and is 27.4 pC/N in size, with the field along (x, y, z) = (−0.49, 0.82, 0.29). The hydrostatic coefficient, which is the polarisation that an equal pressure on all sides gives, is less sensitive, and is 1.1 pC/N in size. The least principal strain coefficient for a field along the polar axis is too unsure to count as a result, since a small error in the forces would change it by more than a quarter.", "Those oversensitive figures came out as follows: the largest longitudinal d 12.8 pC/N and the least principal strain coefficient −12.8 pC/N.", "The remaining notes are on the crystal's structure and ground state.", "The crystal's relaxation began in space group P1 with 15 atoms in the primitive cell, and ended within 0.03 Å of the higher symmetry of space group C2.", "An estimate puts this formula's other structure higher. It rests on a stored DFT result in the DFT code's r²SCAN, shifted by a fit to the scale of the DFT code's r²SCAN+rVV10. Only the shift depends on a structure that a learned potential relaxed."]}, "run_times": {"this_property": ["r²SCAN+rVV10 finite-difference Γ-point phonons with their ground state (15 atoms, 96 k-points): 15 min on 16 vCPUs (Intel Xeon).", "r²SCAN DFPT permittivity and Born charges with their ground state (15 atoms, 96 k-points, further k-points of its own for the field's response): 52 s on 16 vCPUs (Intel Xeon).", "r²SCAN+rVV10 single point with Berry-phase polarisation, 13 runs (15 atoms, 75 k-points): 10 to 18 s each on 16 vCPUs, summing to 3.1 min.", "Together these used 5.1 vCPU-hours."]}}